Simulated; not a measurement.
{"formula": "Er2Au2Sn", "space_group": "P4_2/mnm", "property": "relaxed structure and formation energy", "method": {"name": "r²SCAN", "program": "our DFT code", "known_error": "On compounds of trivalent lanthanides with 4f in the core in our tests, it missed measured volumes by 1.5% and five formation enthalpies by 0.1 eV per atom on average. Its competing phases and elements may have used any of our builds. Put on one zero, their energies agreed within 0.13 meV per atom in nine of ten, but about one magnetic run in fifty ended in another state."}, "notes": ["A learned potential took the relaxation's first steps, and DFT finished it. No distortion of lower symmetry was looked for, except any that an order of spins or orbitals brings, so the crystal may be unstable against one.", "The values with spin–orbit coupling rest on a further run, with no atom moved. All the others leave it out. The coupling's change in the states at the Fermi level is from a coarse mesh of k-points, which in our tests left it up to 0.06 per eV per atom off.", "The hull is built from a list of measured and predicted phases of these elements, in the same method. Most of those were relaxed by a learned potential and then loosely by DFT, which in a few left the potential's cell as it was.", "The states at the Fermi level are averaged over about 0.1 eV.", "A label such as Er1 counts that element's sites, in the structure's order.", "Er is calculated as trivalent, with its 4f electrons held in the core, so their moment and levels are left out. Its PAW file is pslibrary's, regenerated with an added f projector that was set by agreement with VASP.", "Holding 4f in the core leaves false steps in formation energy from one lanthanide to the next. The energy above the hull mostly cancels these steps. r²SCAN puts grey tin, the reference for Sn, about 0.1 eV per atom too far below white tin, the metal (against the real difference in Mehl et al., arXiv:2010.07168). So a metal's formation energy can be about 0.1 eV too high for each Sn atom, as our fit to measured intermetallics also finds, with a wide scatter. That changes its energy above the hull only where elemental Sn is a competing phase. A frozen 4f shell overstates the lanthanides' contraction.", "Its values with spin–orbit coupling are our DFT code's without it, plus the changes that VASP finds in r²SCAN, since our DFT code can't add it with our PAW files that hold 4f electrons in the core."], "values": {"formation_energy_eV_per_atom": -0.94, "energy_above_hull_meV_per_atom": 38, "band_gap_eV": 0.0, "states_at_fermi_level_per_eV_per_atom": 0.29, "unenhanced_sommerfeld_coefficient_mJ_per_K2_per_mol_of_atoms": 0.67, "density_g_per_cm3": 12.48, "volume_Å3_per_atom": 22.54, "magnetic_order_without_4f_moments": "none", "formation_energy_with_spin_orbit_eV_per_atom": -0.943, "band_gap_with_spin_orbit_eV": 0.0, "states_at_fermi_level_with_spin_orbit_per_eV_per_atom": 0.29, "dimensions_of_bonding": 3, "is_polar": false, "nearest_neighbours_Å": {"Au–Au": 2.83, "Er–Au": 2.89, "Au–Sn": 3.07}, "neighbours": {"Er1": "6 Au (2 at 2.89 and 4 at 3.04 Å), 4 Sn at 3.47 Å and 1 Er at 3.48 Å", "Er2": "6 Au (2 at 2.93 and 4 at 2.96 Å) and 4 Sn at 3.41 Å", "Au": "2 Au at 2.83 and 3.32 Å, 6 Er at 2.89 to 3.04 Å and 2 Sn at 3.07 Å", "Sn": "4 Au at 3.07 Å and 8 Er (4 at 3.41 and 4 at 3.47 Å)"}, "shortest_distances_of_other_pairs_Å": {"Sn–Sn": 3.71}, "lowest_mixture_of_other_formulas": [{"formula": "ErAuSn", "space_group": "F-43m", "share_of_atoms": 0.6, "formation_energy_eV_per_atom": -0.964, "structure_is_from": "the Materials Project"}, {"formula": "ErAu", "space_group": "Cmcm", "share_of_atoms": 0.4, "formation_energy_eV_per_atom": -1.0, "structure_is_from": "the Materials Project"}], "energy_above_that_mixture_meV_per_atom": 38}, "measured": ["Measured at an unlisted temperature: a = 7.782 Å and c = 7.396 Å (Zeitschrift für Naturforschung B 49, 1309, 1994; COD 7209405). The relaxed volume is 0.7% larger. In the measured cell, the relaxed fractional coordinates put every atom within 0.02 Å of its measured place.", "Measured: volume 22.39 Å³/atom (diffraction)."], "structure": {"cell": {"a": 7.799, "c": 7.412}, "sites": [["Er", "4f", 0.1578, 0.1578, 0], ["Er", "4g", 0.3177, 0.6823, 0], ["Au", "8j", 0.3719, 0.3719, 0.2237], ["Sn", "4d", 0, 0.5, 0.25]], "relaxed_in": "r²SCAN", "before_relaxation": {"source": "a measured one from the Crystallography Open Database", "space_group": "P4_2/mnm", "cell": {"a": 7.782, "c": 7.396}, "sites": [["Er", "4f", 0.1573, 0.1573, 0], ["Er", "4g", 0.3164, 0.6836, 0], ["Au", "8j", 0.3724, 0.3724, 0.2216], ["Sn", "4d", 0, 0.5, 0.25]]}}, "notes_on_the_results": {"notes": ["The formation energy is relative to hcp Er (taken without spin, though weak 5d moments would lower that metal by about 20 meV per atom in r²SCAN with 4f frozen), fcc Au and grey Sn.", "Another structure of this formula, one built by analogy in space group P4/mbm, lies 2 meV per atom above the crystal, which counts as a tie, and has nearly the same volume.", "The relaxed crystal is itself among the listed phases, one from the Materials Project, and the Materials Project or the COD lists a sample in its space group.", "No lower state came from starting with parallel spins.", "Its electrons could fill whole bands, but these overlap the next by at least 1.11 eV."]}, "run_times": {"relaxation_and_ground_state": ["The learned potential PET-OMat, first guess at the structure, which DFT may not use (20 atoms): 8 s on 4 vCPUs (AMD EPYC).", "Our DFT code, r²SCAN single point, 2 runs (20 atoms): 24 s (5×5×5 k-mesh, light settings) and 26 s (3×3×3 k-mesh, spin-polarised) on 4 vCPUs (AMD EPYC).", "Our DFT code, r²SCAN single point, 3 runs (20 atoms): from 14 s to 20 s (both of those: 5×5×5 k-mesh, spin-polarised, light settings) on 16 vCPUs (AMD EPYC), summing to 51 s.", "Our DFT code, r²SCAN relaxation (20 atoms, 5×5×5 k-mesh, 6 steps): 22 s on 16 vCPUs (AMD EPYC).", "Our DFT code, r²SCAN single point with band energies (20 atoms, 96 k-points, bands at 58 k-points): 23 s on 16 vCPUs (AMD EPYC)."]}}